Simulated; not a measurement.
{"formula": "TiIrBi", "space_group": "F-43m", "property": "spin–orbit splittings at the band edges", "method": {"name": "r²SCAN with spin–orbit coupling", "program": "dft", "known_error": "In our tests on 11 semiconductors with no atom heavier than tellurium, r²SCAN's split-off energies were typically 5% under the measured ones (in Carrier and Wei, arXiv:cond-mat/0403409), while its gaps are usually too narrow, and its spin splittings have had only one test against measurement (Sakano et al., arXiv:1205.3005)."}, "notes": ["The bands, and so the gap, were made self-consistent with spin–orbit coupling, with no atom moved."], "caution": "The crystal's structure or ground state is in some doubt; see the notes after the results.", "values": {"r²SCAN_gap_without_the_coupling_eV": 0.93, "r²SCAN_gap_with_the_coupling_eV": 0.86, "valence_top_at": "Γ", "conduction_bottom_at": "Γ", "valence_split_off_energy_eV": 0.54, "valence_spin_splitting_meV": 0, "conduction_spin_splitting_meV": 0, "conduction_spin_splitting_coefficient_α_eV_Å": "under 0.05"}, "structure": {"cell": {"a": 6.267}, "sites": [["Ti", "4a", 0, 0, 0], ["Ir", "4c", 0.25, 0.25, 0.25], ["Bi", "4b", 0.5, 0.5, 0.5]], "relaxed_in": "r²SCAN", "starting_structure": "a calculated one from the Alexandria database"}, "ground_state": {"method": "r²SCAN", "program": "dft", "energy_above_hull_meV_per_atom": 77, "magnetic_order": "none"}, "notes_on_the_results": {"notes": ["Without the coupling, the valence edge at Γ is a threefold level. With it, the edge there is fourfold, counting spins, and a twofold level lies 538 meV lower, which is the split-off energy.", "Without the coupling, the conduction edge isn't a threefold level that lies clear of the other bands, so it gets no split-off energy.", "Spins at the valence edge: the band's two branches lie within 1 meV of each other. At Γ the level is fourfold, or nearly, so no one linear coefficient describes it.", "Spins at the conduction edge: the band's two branches lie within 1 meV of each other. Near Γ they have no splitting that is linear in k, or one with a coefficient under 0.05 eV Å.", "The remaining notes are on the crystal's structure and ground state.", "Spin–orbit coupling narrows the gap in r²SCAN little, if at all. In our tests on such compounds of Pb, Bi or Po, that gap was typically 20 to 30% narrower than HSE06's, which may itself be too wide."]}, "run_times": {"this_property": ["r²SCAN+SOC single point with band energies (3 atoms, 6×6×6 k-mesh, with a search for the band edges over many further k-points): 12 s on 4 vCPUs (AMD EPYC)."]}}